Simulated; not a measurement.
{"formula": "ZnCoGeO4", "space_group": "Cmcm", "property": "band gap", "method": {"name": "HSE06, without phonons or spin–orbit coupling", "program": "dft", "known_error": "In our tests on 44 magnetic insulators of 3d metals, HSE06 missed the measured gap, mostly an edge of absorption, by 0.7 eV on average, and was usually too wide."}, "notes": ["Whether the gap is direct is judged in the zone of the magnetic cell, which is twice as large as the crystal's primitive cell and folds its bands.", "Excitations within a partly filled d shell can absorb light far below this gap.", "The remaining notes are on the crystal's structure and ground state.", "r²SCAN+U can choose the wrong magnetic order, or give one to a crystal that really has none."], "caution": "The crystal's structure or ground state is in some doubt; see the notes after the results.", "values": {"band_gap_eV": 2.76, "gap_type": "indirect", "least_direct_gap_eV": 2.84, "sizes_of_the_largest_moments_within_atomic_spheres_μB": {"Co": 2.63}}, "structure": {"cell": {"a": 5.676, "b": 8.795, "c": 6.194}, "sites": [["Zn", "4c", 0, 0.337, 0.25], ["Co", "4a", 0, 0, 0], ["Ge", "4c", 0, 0.6507, 0.25], ["O", "8f", 0, 0.2338, 0.5213], ["O", "8g", 0.2361, 0.5158, 0.25]], "relaxed_in": "r²SCAN+U (U = 2.3 eV on Co)", "starting_structure": "a calculated one from the Alexandria database"}, "ground_state": {"method": "r²SCAN+U", "program": "dft", "energy_above_hull_meV_per_atom": 66, "band_gap_eV": 1.94, "magnetic_order": "antiferromagnetic"}, "notes_on_the_results": {"notes": ["The remaining notes are on the crystal's structure and ground state.", "The crystal lies 66 meV per atom above another structure of this formula, one from OQMD in space group P4_122."]}, "run_times": {"this_property": ["HSE06 single point with band energies (28 atoms, 24 k-points, bands at 4 k-points, spin-polarised): 2.2 min on 16 vCPUs (Intel Xeon)."]}}